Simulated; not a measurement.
{"formula": "C6H14Cl4N4", "space_group": "Pnnm", "property": "spin–orbit splittings at the band edges", "method": {"name": "r²SCAN with spin–orbit coupling", "program": "dft", "known_error": "In our tests on 11 semiconductors with no atom heavier than tellurium, r²SCAN's split-off energies were typically 5% under the measured ones (in Carrier and Wei, arXiv:cond-mat/0403409), while its gaps are usually too narrow, and its spin splittings have had only one test against measurement (Sakano et al., arXiv:1205.3005)."}, "notes": ["The bands, and so the gap, were made self-consistent with spin–orbit coupling, with no atom moved.", "The crystal has an inversion, which with time reversal keeps every level twofold, so no band's spins are split.", "Coordinates of k are in the reciprocal axes of the conventional cell.", "The remaining notes are on the crystal's structure and ground state.", "In a crystal of molecules, the gap in r²SCAN+rVV10 was typically 35 to 45% narrower than by G₀W₀ in our tests."], "structure": {"cell": {"a": 7.956, "b": 9.686, "c": 7.27}, "sites": [["C", "4e", 0, 0, 0.1893], ["C", "8h", 0.1366, 0.0536, 0.0954], ["H", "4e", 0, 0, 0.3381], ["H", "8h", 0.1217, 0.6389, 0.3646], ["H", "8h", 0.1896, 0.5281, 0.1977], ["H", "8h", 0.23, 0.1884, 0.2854], ["N", "8h", 0.2267, 0.6055, 0.2928], ["Cl", "4g", 0.1706, 0.384, 0], ["Cl", "4g", 0.3961, 0.8013, 0]], "relaxed_in": "r²SCAN+rVV10", "starting_structure": "a measured one from the Crystallography Open Database"}, "values": {"r²SCAN_gap_without_the_coupling_eV": 4.07, "r²SCAN_gap_with_the_coupling_eV": 4.06, "valence_top_at": "zone-boundary point k = (0, 0.5, 0.5)", "conduction_bottom_at": "near k = (0.17, 0.33, 0)", "valence_spin_splitting_meV": 0, "valence_spin_splitting_coefficient_α_eV_Å": 0, "conduction_spin_splitting_meV": 0, "conduction_spin_splitting_coefficient_α_eV_Å": 0}, "ground_state": {"method": "r²SCAN+rVV10", "program": "dft", "energy_above_hull_meV_per_atom": 131, "magnetic_order": "none"}, "notes_on_the_results": {"notes": ["Without the coupling, neither edge is a threefold level that lies clear of the other bands, so no split-off energy is given."]}, "run_times": {"this_property": ["r²SCAN single point (56 atoms, 24 k-points): 15 s on 4 vCPUs (AMD EPYC).", "r²SCAN single point (56 atoms, 72 k-points): 11 s on 16 vCPUs (AMD EPYC).", "r²SCAN single point with band energies, 3 runs (56 atoms, 24 k-points): from 8 s (bands at 10 k-points) to 16 s (bands at 44 k-points) on 16 vCPUs (AMD EPYC), summing to 38 s.", "r²SCAN+SOC single point with band energies (56 atoms, 24 k-points, with a search for the band edges over many further k-points): 26 s on 16 vCPUs (AMD EPYC).", "Together these used 21 vCPU-minutes."]}}